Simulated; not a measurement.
{"formula": "La6SnTe5", "space_group": "C2/m", "property": "relaxed structure and formation energy", "method": {"name": "r²SCAN+rVV10", "program": "dft"}, "notes": ["A learned potential took the relaxation's first steps, and DFT finished it. No distortion of lower symmetry was looked for, except any that an order of spins or orbitals brings, so the crystal may be unstable against one.", "The values with spin–orbit coupling rest on a further run, with no atom moved. All the others leave it out.", "The hull is built from a list of measured and predicted phases of these elements, in the same method. Most of those were relaxed by a learned potential and then loosely by DFT, which in a few left the potential's cell as it was.", "The states at the Fermi level are averaged over about 0.1 eV.", "A label such as La1 counts that element's sites, in the structure's order.", "The formation energy is relative to double hcp La, grey Sn and trigonal Te.", "Our list of phases has no other structure of this formula, so none was compared."], "values": {"formation_energy_eV_per_atom": -1.731, "energy_above_hull_meV_per_atom": 0, "cohesive_energy_eV_per_atom": 5.18, "band_gap_eV": 0.0, "states_at_fermi_level_per_eV_per_atom": 0.53, "unenhanced_sommerfeld_coefficient_mJ_per_K2_per_mol_of_atoms": 1.24, "density_g_per_cm3": 6.44, "volume_Å3_per_atom": 34.14, "magnetic_order": "none", "formation_energy_with_spin_orbit_eV_per_atom": -1.726, "band_gap_with_spin_orbit_eV": 0.0, "states_at_fermi_level_with_spin_orbit_per_eV_per_atom": 0.53, "dimensions_of_bonding": 3, "is_polar": false, "nearest_neighbours_Å": {"La–Sn": 3.18, "La–Te": 3.24}, "neighbours": {"La1": "1 Sn at 3.19 Å and 5 Te (2 at 3.25, 2 at 3.26 and 1 at 3.30 Å)", "La2": "1 Sn at 3.18 Å and 5 Te (2 at 3.24, 2 at 3.25 and 1 at 3.29 Å)", "Sn": "6 La (4 at 3.18 and 2 at 3.19 Å) [octahedron]", "Te1": "6 La (4 at 3.24 and 2 at 3.30 Å)", "Te2": "6 La at 3.25 Å", "Te3": "6 La (2 at 3.24, 2 at 3.26 and 2 at 3.29 Å)"}, "lowest_mixture_of_other_formulas": [{"formula": "La5SnTe4", "space_group": "I4/m", "share_of_atoms": 0.833, "formation_energy_eV_per_atom": -1.708, "structure_is_from": "OQMD"}, {"formula": "LaTe", "space_group": "Fm-3m", "share_of_atoms": 0.167, "formation_energy_eV_per_atom": -1.842, "structure_is_from": "the Materials Project"}], "energy_above_that_mixture_meV_per_atom": 0}, "structure": {"cell": {"a": 7.942, "b": 13.774, "c": 7.945, "beta": 109.46}, "sites": [["La", "4i", 0.2446, 0, 0.753], ["La", "8j", 0.2453, 0.1633, 0.2458], ["Sn", "2a", 0, 0, 0], ["Te", "2d", 0, 0.5, 0.5], ["Te", "4g", 0, 0.3336, 0], ["Te", "4h", 0, 0.1688, 0.5]], "relaxed_in": "r²SCAN+rVV10", "before_relaxation": {"source": "a calculated one from the Alexandria database", "space_group": "C2/m", "cell": {"a": 7.964, "b": 13.782, "c": 7.974, "beta": 109.38}, "sites": [["La", "4i", 0.2455, 0, 0.7528], ["La", "8j", 0.246, 0.164, 0.2463], ["Sn", "2a", 0, 0, 0], ["Te", "2d", 0, 0.5, 0.5], ["Te", "4g", 0, 0.3335, 0], ["Te", "4h", 0, 0.1682, 0.5]]}}, "notes_on_the_results": {"notes": ["Through its 5 Te, each La shares edges with 8 La, and corners with 9 La (La–Te–La 88 to 180°). That count leaves out Sn.", "The relaxed crystal is itself among the listed phases, one from Alexandria.", "No lower state came from starting with parallel spins."], "on_the_method": {"known_error": "On compounds with a large volume per atom in our tests, it missed measured formation enthalpies by 0.06 eV per atom and volumes by 1.7% on average. Its competing phases and elements may have used any of our builds. Put on one zero, their energies agreed within 0.13 meV per atom in nine of ten, but about one magnetic run in fifty ended in another state."}}, "run_times": {"relaxation_and_ground_state": ["The learned potential PET-MAD, first guess at the structure, which DFT may not use (12 atoms): 13 s on 4 vCPUs (AMD EPYC).", "r²SCAN+rVV10 single point (12 atoms, 3×3×3 k-mesh, spin-polarised): 30 s on 4 vCPUs (AMD EPYC).", "r²SCAN+rVV10 single point, 4 runs (12 atoms): from 10 s (100 k-points, light settings) to 28 s (240 k-points) on 16 vCPUs (AMD EPYC), summing to 63 s.", "r²SCAN+rVV10 relaxation (12 atoms, 96 k-points, 4 steps): 16 s on 16 vCPUs (AMD EPYC).", "r²SCAN+rVV10 single point with band energies (12 atoms, 5×5×5 k-mesh, bands at 193 k-points): 27 s on 16 vCPUs (AMD EPYC).", "r²SCAN+rVV10 single point with density of states (12 atoms, 60 k-points, 480-point k-mesh for the density of states): 19 s on 16 vCPUs (AMD EPYC).", "r²SCAN+rVV10+SOC single point with density of states (12 atoms, 60 k-points, 480-point k-mesh for the density of states): 86 s on 16 vCPUs (AMD EPYC).", "Together these used 59 vCPU-minutes."]}}